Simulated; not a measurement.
{"formula": "CeCm4O10", "space_group": "I4/mmm", "property": "magnetic ground state among collinear orders", "method": {"name": "r²SCAN", "program": "dft", "known_error": "On compounds of Ce, Yb and the actinides in our tests, it told rightly whether a magnet has a net moment or is an antiferromagnet in 29 of 41, and gave moments to 30 of 43 that have no magnetic order."}, "notes": ["The moments are spins alone, and a site's is that within a sphere whose radius is about 0.4 of its atom's shortest bond.", "A label such as Cm1 counts that element's sites, in the structure's order.", "The values with spin–orbit coupling rest on a further run, with no atom moved and the spins started along c. All the others leave it out.", "The polarisation is averaged over about 0.1 eV.", "Nearly all the compounds of Cm from which the hull is built are copies of like elements' compounds, so a missing competing phase is likelier than usual.", "r²SCAN leaves the 4f electron of trivalent Ce at the Fermi level, which can make an insulator a metal. A partly filled 4f shell has several states in r²SCAN, and a calculation can end in one that is up to 0.1 eV per atom above the lowest.", "A partly filled 5f shell has several states in r²SCAN, and a calculation can end in one that is up to 0.1 eV per atom above the lowest, with another gap and another ranking of the magnetic orders.", "The moments on curium are the spins alone, without the orbital moment, which opposes the spin and is usually as large or larger. The real moments on curium, and their order, may be quite different, or they may vanish.", "r²SCAN can choose the wrong magnetic order in a metal."], "caution": "Some of these results are doubtful; see the notes after them.", "structure": {"cell": {"a": 3.835, "c": 27.079}, "sites": [["Ce", "2a", 0, 0, 0], ["Cm", "4e", 0, 0, 0.2], ["Cm", "4e", 0, 0, 0.4004], ["O", "4d", 0, 0.5, 0.25], ["O", "8g", 0, 0.5, 0.0502], ["O", "8g", 0, 0.5, 0.1503]], "relaxed_in": "r²SCAN", "starting_structure": "a guess, made by putting other elements into another crystal's structure, with its cell estimated from like compounds, by learned potentials and a fit to DFT's volumes"}, "values": {"magnetic_order": "ferromagnetic", "kind_of_order_is_decided_in_this_method": false, "net_moment_μB_per_formula_unit": 24.0, "magnetisation_T": 1.4, "site_moments_μB": {"Ce": 0.07, "Cm1": 5.92, "Cm2": 5.9, "O1": -0.19, "O2": -0.08, "O3": -0.2}, "spin_polarisation_at_fermi_level_percent": 100, "whole_band_gap_of_the_insulating_spin_eV": 2.62, "with_spin_orbit": {"sizes_of_spin_moments_μB": {"Cm": 5.67, "O": 0.13}, "net_spin_moment_μB_per_formula_unit": 23.29}, "without_it_on_the_same_k_points": {"sizes_of_spin_moments_μB": {"Cm": 5.92, "O": {"from": 0.08, "to": 0.2}}, "net_spin_moment_μB_per_formula_unit": 24.0}, "list_of_orders": [{"order": "parallel spins", "energy_meV_per_magnetic_atom": 0}, {"order": "spins opposed in none of the Cm1–Cm1 pairs at 3.83 Å, none of the Cm1–Cm2 pairs at 3.84 Å and all of the Cm2–Cm2 pairs at 5.39 Å", "energy_meV_per_magnetic_atom": 2.5}, {"order": "spins opposed in half of the Cm1–Cm1 pairs at 3.83 Å, none of the Cm1–Cm2 pairs at 3.84 Å and none of the Cm2–Cm2 pairs at 5.39 Å", "energy_meV_per_magnetic_atom": 24}]}, "ground_state": {"method": "r²SCAN", "program": "dft", "energy_above_hull_meV_per_atom": 4}, "notes_on_the_results": {"notes": ["By their coarse meshes of k-points, the list's energies can be several meV off.", "The magnetic order is undecided, since the lowest states are too close to rank with confidence. One of them has opposed spins and no net moment, and the values are for another.", "This is the lowest state found from 19 collinear starts. The list's distances and energies, per Cm, are from rougher runs with fewer k-points, on the structure relaxed from parallel spins. With the full k-points, and relaxed only where that promised a gain, the best other state lies 2.5 meV per Cm higher. The list leaves out further states, from +26 up.", "It is a half-metal, with its gap in the minority spin. r²SCAN puts the filled 5f levels of curium too high and the empty ones too low, which can close a gap, and then makes its magnetic order and spin polarisation unreliable. Such salts are usually insulators, so the real crystal may well have a gap."]}}